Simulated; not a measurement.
{"formula": "Rb2TcI4Br2", "space_group": "C2/m", "property": "band gap", "method": {"name": "HSE06, without phonons or spin–orbit coupling", "program": "dft", "known_error": "In our one test on a magnet of a 4d or 5d metal HSE06's gap was about 2 eV wider than the measured one, and in 44 magnetic insulators of 3d metals it missed by 0.7 eV on average."}, "notes": ["Whether the gap is direct is judged in the zone of the magnetic cell, which is twice as large as the crystal's primitive cell and folds its bands.", "Spin–orbit coupling, which is left out, may change this gap.", "The remaining notes are on the crystal's structure and ground state.", "r²SCAN+rVV10 can choose the wrong magnetic order, or give one to a crystal that really has none."], "structure": {"cell": {"a": 10.383, "b": 11.42, "c": 7.629, "beta": 133.05}, "sites": [["Rb", "4h", 0, 0.2273, 0.5], ["Tc", "2a", 0, 0, 0], ["I", "4g", 0, 0.2408, 0], ["I", "4i", 0.2822, 0, 0.4872], ["Br", "4i", 0.2077, 0, 0.9355]], "relaxed_in": "r²SCAN+rVV10", "starting_structure": "a calculated one from the Alexandria database"}, "values": {"band_gap_eV": 1.96, "gap_type": "direct", "least_direct_gap_eV": 1.96, "band_gap_with_spin_orbit_eV": null}, "ground_state": {"method": "r²SCAN+rVV10", "program": "dft", "energy_above_hull_meV_per_atom": 2, "band_gap_eV": 1.25, "band_gap_with_spin_orbit_eV": 1.15, "magnetic_order": "antiferromagnetic"}, "notes_on_the_results": {"notes": ["HSE06 with spin–orbit coupling isn't set up here for magnets. The change that the coupling makes in r²SCAN+rVV10 would leave a gap of 1.86 eV, but what it does to this partly filled shell there needn't hold in HSE06."]}, "run_times": {"this_property": ["HSE06 single point with band energies (18 atoms, 12 k-points, bands at 8 k-points, spin-polarised): 65 s on 32 vCPUs (Intel Xeon)."]}}